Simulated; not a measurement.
{"formula": "Li2AgTcF8", "space_group": "Cmmm", "property": "orbital make-up of the electronic states", "method": {"name": "r²SCAN, with Löwdin's projections of the states", "program": "our DFT code", "known_error": "In our tests on 61 crystals, our DFT code and VASP agreed within 0.05 eV on a centre and 1 point on a share nine times in ten, but another choice of orbitals often changes a share by 10 to 60% of itself, and typically moves a centre by 0.1 eV, or by 0.3 for an early metal's d and 0.7 for a metal's p."}, "notes": ["Our DFT code projects the states on free atoms' orbitals, made orthogonal by Löwdin's method, and our own script averages over energy, so counts and shares are approximate.", "A shell's centre is the mean energy of the middle 80% of its filled states, over all its element's atoms, and its marks are the means around their 10% and 90% points. Its count includes its share of the bonds, so a formally empty shell has one too.", "What a shell has below the lowest energy that is counted, as in the 2s bands of N, O and F, is left out, so its count can be short.", "Energies are from the valence-band top, and states are counted down to −12 eV. A shell may have gaps between its marks, so its centre is a mean and needn't be a level. Weight in a distant band can pull a mark far out, and the centre too.", "The shares of the highest filled and the lowest empty state are means over any states that are degenerate with them. Those within 0.3 eV can differ, since a flatter band nearby can outweigh that state.", "The rest of the states lies in shells that aren't named, such as most elements' outer s, or in no orbital, as between the atoms. Most metals' empty p shells aren't projected on, so their neighbours' counts and shares take in part of that weight.", "The remaining notes are on the crystal's structure and ground state.", "r²SCAN can choose the wrong magnetic order, or give one to a crystal that really has none."], "caution": "The crystal's structure or ground state is in some doubt; see the notes after the results.", "structure": {"cell": {"a": 6.537, "b": 6.552, "c": 6.775}, "sites": [["Li", "4k", 0, 0, 0.2315], ["Ag", "2b", 0.5, 0, 0], ["Tc", "2c", 0.5, 0, 0.5], ["F", "4i", 0, 0.1896, 0], ["F", "4j", 0, 0.2062, 0.5], ["F", "8o", 0.2999, 0, 0.2889]], "relaxed_in": "r²SCAN", "starting_structure": "a calculated one from the Alexandria database"}, "values": {"filled_shells": {"Ag 4d": {"electrons_per_atom": 9.4, "centre_eV": -2.56, "lower_mark_eV": -5.1, "upper_mark_eV": -1.1}, "Tc 4d": {"electrons_per_atom": 4.5, "centre_eV": -3.43, "lower_mark_eV": -6.6, "upper_mark_eV": 0.0}, "F 2p": {"electrons_per_atom": 5.6, "centre_eV": -3.97, "lower_mark_eV": -6.0, "upper_mark_eV": -2.1}}, "shares_within_0.3_eV_of_the_valence_band_top_percent": {"Tc 4d": 62, "F 2p": 36, "the rest": 2}, "shares_within_0.3_eV_of_the_conduction_band_bottom_percent": {"Ag 4d": 52, "F 2p": 38, "Tc 4d": 6, "the rest": 5}, "shares_of_the_highest_filled_state_percent": {"Tc 4d": 61, "F 2p": 37, "the rest": 1}, "shares_of_the_lowest_empty_state_percent": {"Ag 4d": 58, "F 2p": 36, "the rest": 6}}, "ground_state": {"method": "r²SCAN", "program": "our DFT code", "energy_above_hull_meV_per_atom": 36, "magnetic_order": "antiferromagnetic"}, "notes_on_the_results": {"notes": ["The remaining notes are on the crystal's structure and ground state.", "Without a U, the gap in r²SCAN of a compound with moments on an open d shell can be several times too narrow."]}, "run_times": {"this_property": ["Our DFT code, r²SCAN single point with density of states (24 atoms, 140 k-points, 576-point k-mesh for the density of states, spin-polarised): 3.4 min on 16 vCPUs (Intel Xeon)."]}}